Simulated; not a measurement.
{"formula": "CsCd2Cl5", "space_group": "Cmcm", "property": "relaxed structure and formation energy", "method": {"name": "r²SCAN+rVV10", "program": "dft"}, "notes": ["A learned potential took the relaxation's first steps, and DFT finished it. No distortion of lower symmetry was looked for, except any that an order of spins or orbitals brings, so the crystal may be unstable against one.", "The hull is built from a list of measured and predicted phases of these elements, in the same method. Most of those were relaxed by a learned potential and then loosely by DFT, which in a few left the potential's cell as it was.", "A label such as Cl1 counts that element's sites, in the structure's order.", "The formation energy is relative to bcc Cs, hcp Cd and Cl₂ molecules.", "Our list of phases has no other structure of this formula, so none was compared.", "The gap of a halide in r²SCAN+rVV10 is typically 25 to 35% too narrow, by our tests."], "values": {"formation_energy_eV_per_atom": -1.657, "energy_above_hull_meV_per_atom": 44, "cohesive_energy_eV_per_atom": 2.91, "band_gap_eV": 3.48, "gap_is_direct": false, "least_direct_gap_eV": 3.59, "density_g_per_cm3": 4.03, "volume_Å3_per_atom": 27.52, "magnetic_order": "none", "dimensions_of_bonding": 3, "is_polar": false, "nearest_neighbours_Å": {"Cd–Cl": 2.56, "Cs–Cl": 3.35}, "neighbours": {"Cs": "11 Cl at 3.35 to 4.16 Å and 4 Cd at 4.15 Å", "Cd": "6 Cl at 2.56 to 2.81 Å [CdCl₆ octahedron, angles 83 to 100°]", "Cl1": "2 Cd at 2.65 Å (147° apart) and 3 Cs (1 at 3.47 and 2 at 3.75 Å)", "Cl2": "3 Cd (1 at 2.58 and 2 at 2.81 Å) and 2 Cs at 3.49 and 4.16 Å", "Cl3": "2 Cd at 2.56 and 2.59 Å (97° apart) and 2 Cs at 3.35 Å"}, "shortest_distances_of_other_pairs_Å": {"Cd–Cd": 3.86}, "lowest_mixture_of_other_formulas": [{"formula": "CsCdCl3", "space_group": "P6_3/mmc", "share_of_atoms": 0.625, "formation_energy_eV_per_atom": -1.864, "structure_is_from": "the Materials Project"}, {"formula": "CdCl2", "space_group": "R-3m", "share_of_atoms": 0.375, "formation_energy_eV_per_atom": -1.429, "structure_is_from": "the Materials Project"}], "energy_above_that_mixture_meV_per_atom": 44}, "structure": {"cell": {"a": 5.554, "b": 11.962, "c": 13.255}, "sites": [["Cs", "4c", 0, -0.0012, 0.25], ["Cd", "8f", 0, 0.3522, 0.0584], ["Cl", "4c", 0, 0.2886, 0.25], ["Cl", "8f", 0, 0.1593, 0.5284], ["Cl", "8f", 0, 0.4447, 0.6187]], "relaxed_in": "r²SCAN+rVV10", "before_relaxation": {"source": "a calculated one from the Alexandria database", "space_group": "Cmcm", "cell": {"a": 5.741, "b": 12.414, "c": 13.409}, "sites": [["Cs", "4c", 0, 0.0069, 0.25], ["Cd", "8f", 0, 0.3521, 0.0566], ["Cl", "4c", 0, 0.2912, 0.25], ["Cl", "8f", 0, 0.1654, 0.5285], ["Cl", "8f", 0, 0.451, 0.6179]]}}, "notes_on_the_results": {"notes": ["Through its 6 Cl, Cd shares edges with 3 Cd, and corners with 3 Cd (Cd–Cl–Cd 147 to 163°). That count leaves out Cs.", "No moments survive from a start with parallel spins.", "The band gap is indirect, from the zone-boundary point k = (0, 1, 0) to Γ. The least direct gap lies at Γ. Here k is in the reciprocal axes of the conventional cell."], "on_the_method": {"known_error": "On compounds with a large volume per atom in our tests, it missed measured formation enthalpies by 0.06 eV per atom and volumes by 1.7% on average. Its competing phases and elements may have used any of our builds. Put on one zero, their energies agreed within 0.13 meV per atom in nine of ten, but about one magnetic run in fifty ended in another state."}}, "run_times": {"relaxation_and_ground_state": ["The learned potential PET-MAD, first guess at the structure, which DFT may not use (16 atoms): 14 s on 4 vCPUs (AMD EPYC).", "r²SCAN+rVV10 single point (16 atoms, 24 k-points, spin-polarised): 32 s on 4 vCPUs (Intel Xeon).", "r²SCAN+rVV10 single point (16 atoms, 120 k-points): 10 s on 16 vCPUs (Intel Xeon).", "r²SCAN+rVV10 relaxation (16 atoms, 24 k-points, 6 steps): 7 s on 16 vCPUs (AMD EPYC).", "r²SCAN+rVV10 single point with band energies (16 atoms, 24 k-points, bands at 50 k-points): 12 s on 16 vCPUs (Intel Xeon).", "r²SCAN+rVV10 single point with band energies (16 atoms, 24 k-points, bands at 15 k-points): 33 s on 4 vCPUs (Intel Xeon).", "Together these used 13 vCPU-minutes."]}}